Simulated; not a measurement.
{"formula": "Hf2ZrIr2CuAl3", "space_group": "Amm2", "property": "Mössbauer parameters", "of": {"nucleus": "193Ir"}, "method": {"name": "r²SCAN", "program": "dft", "known_error": "These runs use's own PAW data, which differ from the ground state's."}, "notes": ["Spin–orbit coupling is left out, which can move the gradients at and beside Hf and Ir. In our tests it moved some heavy elements' by next to nothing, and Bi's in Bi₂Se₃ by over half."], "structure": {"cell": {"a": 3.397, "b": 12.447, "c": 7.163}, "sites": [["Hf", "4d", 0, 0.2009, 0], ["Zr", "2a", 0, 0, 0.3969], ["Ir", "4e", 0.5, 0.168, 0.2985], ["Cu", "2a", 0, 0, 0.8], ["Al", "2b", 0.5, 0, 0.0545], ["Al", "4e", 0.5, 0.128, 0.6722]], "relaxed_in": "r²SCAN", "starting_structure": "a calculated one from the Open Quantum Materials Database"}, "values": {"sites": {"Ir": {"isomer_shift_mm_per_s": 1.64, "quadrupole_splitting_mm_per_s": 6.59, "Vzz_1e21_V_per_m2": 42.7, "asymmetry": 0.03, "Vzz_axis": "along a"}}}, "ground_state": {"method": "r²SCAN", "program": "dft", "energy_above_hull_meV_per_atom": 25, "magnetic_order": "none"}, "notes_on_the_results": {"notes": ["The parameters are for atoms at rest. Velocities are for the γ ray of 73 keV. The splitting has the sign of eQVzz, for the ground level's tabulated quadrupole moment Q of +751 mb (Stone, IAEA, INDC(NDS)-0833, 2021).", "By Löwdin's projections in the DFT code, Ir's d orbitals hold 8.02 electrons, and dxy + dx²−y² − (dxz + dyz)/2 − dz² is +0.04, with z along the axis of Vzz. These counts move charge from anions to cations, so they compare only between sites with like neighbours, and to about 0.03 electron. A positive imbalance makes Vzz more positive, but uneven p orbitals, which aren't counted, often outweigh it.", "The isomer shift is against Ir metal, from the density at the nucleus by a straight line that is fitted to the measured shifts of 7 sites. So few sites make the known error itself unsure, and five of them are complex ions, which we calculated in salts of our own choice."]}, "run_times": {"this_property": ["r²SCAN single point with electric field gradients (9 atoms, 2,688 k-points): 3.0 min on 4 vCPUs (Intel Xeon).", "r²SCAN single point with electric field gradients on a coarser k-mesh as a check (9 atoms, 1,344 k-points): 2.6 min on 4 vCPUs (Intel Xeon).", "r²SCAN single point (9 atoms, 600 k-points): 53 s on 4 vCPUs (AMD EPYC).", "Together these used 26 vCPU-minutes."]}}